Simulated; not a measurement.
{"formula": "Zr3Fe4As4", "space_group": "Pm", "property": "altermagnetism and spin splitting", "method": {"name": "r²SCAN", "program": "dft", "known_error": "Its classing of a given order agreed with a second analysis for all 137 antiferromagnets in our tests, so it is as sure as the calculated order and structure."}, "notes": ["These values belong to the calculated collinear order, which may well not be the real one, and another order would have others.", "In the calculated order, spins are parallel out to 3.72 Å, and opposed in all of the Fe1–Fe2 pairs at 4.33 Å and in none of the Fe3–Fe4 pairs at 4.49 Å. An element's sites are numbered as they come in the structure. The real crystal's pattern can be another.", "The remaining notes are on the crystal's structure and ground state.", "r²SCAN puts the magnetic metals Cr, Fe and Co too low in energy beside many of their compounds, so one that has been made can seem unstable, most of all where that element is among its competing phases.", "r²SCAN can give a metal moments that are too large, or that the real one lacks, and can choose the wrong order."], "values": {"is_altermagnet": false, "largest_spin_moment_within_a_sphere_μB": 2.67}, "structure": {"cell": {"a": 6.549, "b": 3.722, "c": 7.633, "beta": 89.94}, "sites": [["Zr", "1a", 0, 0, 0], ["Zr", "1a", 0.4917, 0, 0.8404], ["Zr", "1b", 0.5833, 0.5, 0.4938], ["Fe", "1a", 0.4387, 0, 0.2258], ["Fe", "1a", 0.9173, 0, 0.6165], ["Fe", "1b", 0.1756, 0.5, 0.717], ["Fe", "1b", 0.6698, 0.5, 0.1235], ["As", "1a", 0.2749, 0, 0.5184], ["As", "1a", 0.8136, 0, 0.3076], ["As", "1b", 0.2941, 0.5, 0.0512], ["As", "1b", 0.7977, 0.5, 0.8076]], "relaxed_in": "r²SCAN", "starting_structure": "a calculated one from the Open Quantum Materials Database"}, "ground_state": {"method": "r²SCAN", "program": "dft", "energy_above_hull_meV_per_atom": 104, "magnetic_order": "antiferromagnetic"}, "notes_on_the_results": {"notes": ["It isn't an altermagnet, since a translation takes one spin's atoms to the other's, which makes the two spins' bands the same at every k-point. None of the orders that were searched is one."]}}